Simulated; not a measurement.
{"formula": "WMo5", "space_group": "Cmmm", "property": "Bader charges", "method": {"name": "r²SCAN, with Bader's analysis of the density", "program": "our DFT code", "known_error": "In our tests on over 100 crystals, our DFT code's and VASP's mean charges of an element differed by 0.01 e in the median, and by about 0.3 e at most, in perchlorates, where our DFT code's match a calculation with all the electrons."}, "notes": ["A Bader charge is not an oxidation state: in a salt it's usually smaller, and in an alloy it also counts how the atoms share the space.", "Our own script averages the atoms' charges, and gives any maximum of the density on a bond between two like atoms of a non-metal or metalloid to those atoms.", "Electrons between the atoms, as in an electride, count as an atom's unless the density has a maximum there.", "The values leave out spin–orbit coupling."], "structure": {"cell": {"a": 4.463, "b": 13.374, "c": 3.153}, "sites": [["W", "2a", 0, 0, 0], ["Mo", "2c", 0.5, 0, 0.5], ["Mo", "4i", 0, 0.3333, 0], ["Mo", "4j", 0, 0.1669, 0.5]], "relaxed_in": "r²SCAN", "starting_structure": "a calculated one from the Alexandria database"}, "values": {"mean_charges_e": {"W": -0.14, "Mo": 0.03}, "mean_basin_volumes_Å3": {"W": 16.8, "Mo": 15.5}}, "ground_state": {"method": "r²SCAN", "program": "our DFT code", "energy_above_hull_meV_per_atom": 1, "magnetic_order": "none"}, "run_times": {"this_property": ["Our DFT code, r²SCAN single point with Bader charges (6 atoms, 936 k-points): 33 s on 4 vCPUs (AMD EPYC)."]}}